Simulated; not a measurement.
{"series": "Knocking Ga, kicked with any ligands of its own, off a rearranged form of amorphous InGaZnO₄ with OH, along the normal, after a modification (1 in the cell, or 0.9 per nm²)", "what_changes": "the modifier, and with it the site", "about": "These values are gathered from the members' own records, and the series may have further members that aren't given here. A pair of members is compared in the methods that have both. The methods disagree on it if two put it in opposite orders, each by more than any stated margin, and it's otherwise too close to tell if one is within that margin. Signs are counted likewise. A percentage is null where the mean size is within the margin. Agreement between methods doesn't show that they're right.", "quantities": [{"quantity": "the least kick that takes it off, in eV", "methods_and_checks": ["Molecular dynamics in r²SCAN in VASP, on few k-points, with each threshold found to within 3%. Where surfaces are compared, each has one site, chosen for its few bonds to the host, and beside a foreign atom if any is. It needn't be the easiest site. A group's atoms all get the same velocity, and the threshold for a recoil of just one of them could be quite different. A sample was searched again in other functionals. Three thresholds in r²SCAN were checked against electron-beam damage. A threshold's largest part is the energy to free an atom, which was checked by 24 elements' cohesive energies, without zero-point or spin–orbit terms. In r²SCAN those are a mean of 0.36 eV (6%) off, and the differences between elements 0.51 eV (25%), of which 94% have the right sign. The three thresholds meet the marks that were set beforehand, and those differences miss theirs, of 20%. Neither check has a surface of this sort, so it's unchecked."], "members": [{"member": "OH replaced by F: GaF from atom 85, with 3 bonds to O", "note": "GaFO leaves. Its own record lists doubts.", "r²SCAN": 18.4}, {"member": "added HF: GaF from atom 84, with 4 bonds to O", "note": "GaFO(OH) leaves. Its own record lists doubts.", "r²SCAN": 13.6}]}, {"quantity": "the frozen removal energy, in eV", "methods_and_checks": ["In VASP, on few k-points. The energy to take the kicked atoms far away with every atom frozen, theirs and the slab's, as single points on the r²SCAN structure. The slab and the free atoms are each neutral, and each the lowest that a few starting spins led to. The other methods start from r²SCAN's electronic states, and only rVV10 has long-range dispersion. Nothing relaxes, so it's more than a desorption energy. It can't be measured."], "members": [{"member": "OH replaced by F: GaF from atom 85, with 3 bonds to O", "note": "Its own record lists doubts.", "r²SCAN": 8.57, "r²SCAN+rVV10": 8.84, "PBEsol": 8.32, "RPBE": 6.91, "HSE06": 8.68}, {"member": "added HF: GaF from atom 84, with 4 bonds to O", "note": "Its own record lists doubts.", "r²SCAN": 8.63, "r²SCAN+rVV10": 8.9, "PBEsol": 8.37, "RPBE": 6.65, "HSE06": 8.71}], "agreement": {"margin": 0.1, "all methods": {"on_each_member's_sign": {"agree": 2, "disagree": 0}, "on_each_pair's_order": {"agree": 0, "disagree": 0, "too_close_to_tell": 1}}, "r²SCAN+rVV10 against r²SCAN": {"on_each_member's_sign": {"agree": 2, "disagree": 0}, "on_each_pair's_order": {"agree": 0, "disagree": 0, "too_close_to_tell": 1}, "mean_difference": 0.27, "mean_absolute_difference_as_percent_of_the_mean_size": 3.1, "mean_absolute_difference_in_changes_between_members_as_percent_of_their_mean_size": null}, "PBEsol against r²SCAN": {"on_each_member's_sign": {"agree": 2, "disagree": 0}, "on_each_pair's_order": {"agree": 0, "disagree": 0, "too_close_to_tell": 1}, "mean_difference": -0.255, "mean_absolute_difference_as_percent_of_the_mean_size": 3.0, "mean_absolute_difference_in_changes_between_members_as_percent_of_their_mean_size": null}, "RPBE against r²SCAN": {"on_each_member's_sign": {"agree": 2, "disagree": 0}, "on_each_pair's_order": {"agree": 0, "disagree": 0, "too_close_to_tell": 1}, "mean_difference": -1.82, "mean_absolute_difference_as_percent_of_the_mean_size": 21.2, "mean_absolute_difference_in_changes_between_members_as_percent_of_their_mean_size": null}, "HSE06 against r²SCAN": {"on_each_member's_sign": {"agree": 2, "disagree": 0}, "on_each_pair's_order": {"agree": 0, "disagree": 0, "too_close_to_tell": 1}, "mean_difference": 0.095, "mean_absolute_difference_as_percent_of_the_mean_size": 1.1, "mean_absolute_difference_in_changes_between_members_as_percent_of_their_mean_size": null}}}]}